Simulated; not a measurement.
{"material": "amorphous SiO₂/largely crystalline HfO₂ with an oxide layer of 50% Al and 50% Ra", "family": "dipole layers between amorphous silica and largely crystalline hafnia", "design": {"dopant": "Ra", "codopant": "Al", "share": 50}, "added_cations_1e14_per_cm2": {"Al": 3.63, "Ra": 3.63}, "method": "Learned potentials made this structure. NEP89 quenched the two films, and PET-MAD relaxed them, and then, with every mass set to 25 u, melted the middle of the stack at 5000 K, held it at 3200 K for 4.5 ps, cooled it to 1400 K in 9 ps and then to 100 K, and relaxed it. r²SCAN at 500 eV (PAW, Γ point, dipole correction) then relaxed it for up to 12 steps, towards 0.12 eV/Å. Atoms tagged 0 stayed where the potentials put them, and those tagged 2 moved as one body. The undoped stacks' and crystalline oxides' values were calculated beforehand in the DFT code, with the same PAW files. A threshold shift is the vacuum step of a blank, which is the same stack with a layer of HfO₂, less this stack's.", "check_against_measurements": "This method missed its check: for six elements, differences between mean shifts were 0.32 V off, where 0.25 was allowed and predicting no change gives 0.44. That supports a large change's direction, and not its size. The other quantities are unchecked. Measured with Al alone, in other stacks: +40 mV for each 10¹⁴/cm² (Suarez-Segovia et al., IEEE Electron Device Letters), and +0.12 V for 0.56 nm of its oxide (Zheng et al., IEEE Transactions on Electron Devices, 2022). No measured shift was compared for Ra.", "limits": "There is no silicon channel, gate metal or fixed charge, and the layer was put at the interface by hand. The potentials have no explicit long-range electrostatics. PET-MAD's energies favour large dipoles more than r²SCAN's do, so it probably exaggerates differences between layers. The slab's free faces can set its gap. The melt's height is fixed by an assumed volume for each oxide, which the added thickness mostly repeats.", "note": "This is one small glass. Its step scatters from glass to glass by 0.6 to 1.2 V, depending on the layer, so only the mean of many is a prediction. A state's shares are as the DFT code divides it among the atoms, and another division would give other shares.", "zero_of_the_shifts": "The blank only adds HfO₂ to HfO₂, which should shift nothing, yet its vacuum step lies 0.26 ± 0.05 V from that of the stack with no layer, for an unknown cause. So the zero of these shifts is unsure by about that much, and those from the blank were mostly more negative than the measured ones.", "threshold_shift_of_all_cells_V": {"mean": -0.494, "standard_error": 0.077, "cells": 127, "mean_from_the_stack_with_no_layer": -0.227}, "r2SCAN": {"vacuum_step_hafnia_less_silica_eV": -1.287, "slab_gap_eV": 4.478, "highest_filled_state_shares": {"Si": 0.02, "O": 0.92, "Hf": 0.01, "Ra": 0.04, "Al": 0.01}, "lowest_empty_state_shares": {"Si": 0.0, "O": 0.4, "Hf": 0.6, "Ra": 0.0, "Al": 0.0}, "threshold_shift_V": -0.106, "largest_force_left_eV_per_angstrom": 0.106, "dopants": {"Al": {"effective_coordination_number": 3.93, "oxygen_bond_angstrom": 1.757, "share_of_its_oxygens_on_Si": 0.47, "share_of_its_oxygens_on_Hf": 0.47}, "Ra": {"effective_coordination_number": 5.56, "oxygen_bond_angstrom": 2.784, "share_of_its_oxygens_on_Si": 0.48, "share_of_its_oxygens_on_Hf": 0.52}}, "Si_O_Si_bridges": 43, "oxygens_on_one_Si": 10, "O_O_bonds": 0}, "structure_from_the_learned_potentials": {"cell_angstrom": [10.5, 10.5, 29.0], "elements": "Si O O O O O O O O O Si Si O Si O O O O O Si O O Si Si Si O O Si O O O O O Si Si Si Si O O O Si O Si O O Si O Si O O O O O O O Si Si O O Si O Si Si O O Si O O O O O Si Hf Hf O Hf Hf O O O Hf O Hf O O O O O O O O O O O Hf Hf O O O O O O O O O O O Hf O O O Hf O Hf Hf O Hf O O Hf O Hf Hf O O Hf O O Hf O O Hf Hf O Hf O O O Hf O Hf O O Hf O Ra O O O O Ra Ra O Al O O Ra Al O Al Al O", "tags": "010010000000111110100001100110100011110101010110101010110010011000011110111212122212222222211122112221121221121212111212122211122111212111121221111111111111111111", "positions_angstrom": [[1.001, 0.464, 6.115], [0.517, 8.926, 9.824], [0.733, 9.462, 5.489], [10.414, 1.648, 5.774], [2.472, 0.228, 11.292], [9.079, 9.995, 8.453], [3.467, 5.588, 7.328], [7.79, 6.24, 5.127], [2.524, 7.428, 5.502], [0.857, 7.606, 7.44], [3.625, 1.691, 6.579], [9.263, 5.832, 5.71], [8.739, 1.522, 12.235], [3.858, 10.019, 10.99], [6.866, 3.171, 12.563], [5.223, 4.398, 10.376], [7.432, 8.89, 13.028], [1.061, 4.887, 7.677], [4.125, 9.204, 14.895], [0.24, 6.236, 8.07], [2.949, 3.075, 7.066], [9.174, 3.035, 7.807], [0.988, 7.881, 5.838], [6.356, 5.542, 10.195], [2.206, 6.147, 12.708], [4.939, 6.402, 5.179], [7.831, 2.153, 5.749], [10.126, 0.82, 11.738], [0.174, 6.356, 9.671], [4.55, 7.909, 7.26], [4.916, 0.774, 10.591], [6.599, 3.22, 7.807], [0.977, 0.293, 7.721], [2.572, 4.368, 7.94], [8.136, 2.88, 11.594], [0.073, 10.292, 9.0], [0.3, 7.593, 10.705], [7.645, 9.161, 10.373], [10.41, 6.859, 5.118], [4.15, 9.074, 12.297], [3.802, 6.824, 6.294], [7.847, 2.425, 10.069], [9.294, 2.764, 6.183], [7.658, 4.882, 9.43], [5.089, 1.95, 5.911], [8.401, 8.892, 11.796], [2.785, 4.103, 9.498], [7.906, 3.385, 8.784], [0.686, 1.654, 12.618], [3.947, 0.714, 7.813], [3.382, 2.932, 11.772], [9.305, 6.053, 7.334], [10.468, 0.946, 10.149], [6.349, 5.993, 7.289], [3.185, 7.061, 13.703], [3.681, 4.193, 10.849], [7.565, 9.588, 8.783], [6.233, 4.165, 5.352], [9.765, 9.765, 12.036], [6.339, 5.727, 5.683], [6.504, 0.295, 8.557], [4.929, 0.227, 9.003], [3.234, 8.692, 13.642], [2.498, 0.951, 5.668], [7.126, 8.416, 7.764], [6.422, 2.822, 6.22], [9.533, 4.225, 5.458], [1.415, 7.297, 11.81], [5.749, 6.894, 9.526], [3.294, 5.529, 11.678], [4.184, 9.321, 9.538], [5.906, 7.376, 7.994], [1.677, 3.171, 19.664], [8.641, 3.149, 19.687], [7.093, 7.138, 19.453], [8.85, 7.14, 23.454], [5.391, 8.183, 19.804], [1.847, 8.394, 21.869], [5.111, 1.396, 19.105], [1.85, 0.42, 22.064], [3.599, 9.806, 22.353], [5.349, 8.394, 21.871], [6.948, 3.912, 16.76], [0.102, 5.99, 23.877], [3.599, 3.184, 23.824], [8.85, 5.668, 22.068], [0.099, 8.43, 23.826], [5.348, 3.144, 21.868], [7.095, 3.182, 23.823], [7.099, 8.433, 23.829], [3.601, 0.743, 23.878], [0.128, 7.094, 20.124], [1.406, 4.253, 17.999], [6.925, 6.044, 11.621], [3.6, 4.555, 22.353], [0.099, 9.805, 22.356], [3.607, 9.516, 20.211], [1.807, 9.361, 13.934], [0.1, 3.182, 23.822], [7.098, 0.743, 23.882], [1.85, 3.145, 21.868], [7.037, 4.371, 20.221], [10.303, 2.016, 19.266], [3.6, 5.993, 23.88], [3.811, 7.086, 19.371], [8.848, 8.395, 21.871], [5.351, 0.419, 22.064], [0.378, 0.355, 18.321], [7.304, 1.755, 20.295], [5.348, 5.669, 22.064], [9.298, 7.393, 11.545], [7.099, 9.805, 22.358], [10.489, 4.378, 20.204], [1.851, 7.14, 23.451], [5.404, 3.232, 19.772], [5.83, 4.093, 15.027], [7.018, 0.503, 18.802], [8.848, 0.418, 22.068], [0.769, 0.828, 16.369], [5.35, 1.89, 23.451], [5.524, 9.485, 18.255], [8.849, 1.891, 23.453], [5.349, 7.14, 23.454], [7.098, 5.994, 23.878], [3.54, 3.99, 20.141], [2.391, 0.161, 15.387], [8.138, 3.108, 15.238], [0.1, 0.743, 23.878], [1.85, 1.892, 23.451], [8.666, 4.722, 18.108], [0.247, 9.616, 20.083], [3.736, 0.141, 18.393], [7.098, 4.556, 22.353], [2.002, 9.489, 18.041], [0.1, 4.556, 22.352], [3.906, 0.75, 16.526], [7.624, 2.285, 17.889], [8.89, 10.099, 18.351], [8.991, 8.462, 19.712], [1.852, 5.67, 22.061], [0.074, 5.775, 18.611], [3.595, 8.434, 23.823], [8.848, 3.144, 21.869], [1.96, 8.121, 19.646], [1.558, 6.913, 18.034], [3.555, 5.729, 16.979], [2.224, 1.406, 18.968], [2.965, 1.451, 14.02], [8.218, 5.527, 13.821], [6.754, 5.98, 16.717], [6.087, 7.115, 14.161], [0.182, 3.265, 14.846], [7.183, 9.542, 20.269], [8.582, 5.745, 12.121], [1.325, 5.191, 13.584], [9.154, 4.142, 11.694], [5.652, 1.129, 14.119], [7.745, 6.321, 18.068], [9.211, 7.273, 18.004], [7.283, 4.047, 14.025], [2.414, 1.628, 12.336], [5.291, 3.931, 17.896]]}, "structure_after_r2SCAN": {"cell_angstrom": [10.5, 10.5, 29.0], "elements": "Si O O O O O O O O O Si Si O Si O O O O O Si O O Si Si Si O O Si O O O O O Si Si Si Si O O O Si O Si O O Si O Si O O O O O O O Si Si O O Si O Si Si O O Si O O O O O Si Hf Hf O Hf Hf O O O Hf O Hf O O O O O O O O O O O Hf Hf O O O O O O O O O O O Hf O O O Hf O Hf Hf O Hf O O Hf O Hf Hf O O Hf O O Hf O O Hf Hf O Hf O O O Hf O Hf O O Hf O Ra O O O O Ra Ra O Al O O Ra Al O Al Al O", "tags": "010010000000111110100001100110100011110101010110101010110010011000011110111212122212222222211122112221121221121212111212122211122111212111121221111111111111111111", "positions_angstrom": [[1.001, 0.464, 6.115], [0.563, 8.996, 9.76], [0.733, 9.462, 5.489], [10.414, 1.648, 5.774], [2.523, 0.256, 11.322], [9.079, 9.995, 8.453], [3.467, 5.588, 7.328], [7.79, 6.24, 5.127], [2.524, 7.428, 5.502], [0.857, 7.606, 7.44], [3.625, 1.691, 6.579], [9.263, 5.832, 5.71], [8.844, 1.605, 12.22], [3.925, 10.082, 11.038], [7.003, 3.275, 12.629], [5.302, 4.436, 10.41], [7.584, 9.167, 13.01], [1.061, 4.887, 7.677], [4.406, 9.226, 15.0], [0.24, 6.236, 8.07], [2.949, 3.075, 7.066], [9.174, 3.035, 7.807], [0.988, 7.881, 5.838], [6.433, 5.578, 10.205], [2.332, 6.34, 12.614], [4.939, 6.402, 5.179], [7.831, 2.153, 5.749], [10.241, 0.927, 11.711], [0.21, 6.412, 9.672], [4.55, 7.909, 7.26], [4.93, 0.86, 10.57], [6.599, 3.22, 7.807], [0.977, 0.293, 7.721], [2.572, 4.368, 7.94], [8.22, 2.962, 11.592], [0.065, 10.347, 8.992], [0.396, 7.686, 10.666], [7.695, 9.184, 10.373], [10.41, 6.859, 5.118], [4.314, 9.29, 12.415], [3.802, 6.824, 6.294], [7.828, 2.462, 10.095], [9.294, 2.764, 6.183], [7.691, 4.903, 9.38], [5.089, 1.95, 5.911], [8.532, 9.008, 11.77], [2.849, 4.136, 9.486], [7.906, 3.385, 8.784], [0.814, 1.734, 12.588], [3.947, 0.714, 7.813], [3.407, 3.027, 11.766], [9.305, 6.053, 7.334], [10.501, 1.039, 10.1], [6.349, 5.993, 7.289], [3.334, 7.188, 13.646], [3.74, 4.268, 10.841], [7.565, 9.588, 8.783], [6.233, 4.165, 5.352], [9.912, 9.859, 11.976], [6.339, 5.727, 5.683], [6.504, 0.295, 8.557], [4.936, 0.256, 9.013], [3.425, 8.808, 13.769], [2.498, 0.951, 5.668], [7.126, 8.416, 7.764], [6.422, 2.822, 6.22], [9.533, 4.225, 5.458], [1.596, 7.51, 11.696], [5.776, 6.908, 9.527], [3.38, 5.649, 11.596], [4.245, 9.344, 9.599], [5.906, 7.376, 7.994], [2.375, 3.867, 19.686], [9.346, 3.88, 19.708], [7.779, 7.86, 19.395], [9.557, 7.858, 23.478], [6.091, 8.912, 19.814], [2.553, 9.112, 21.894], [5.813, 2.132, 18.974], [2.556, 1.138, 22.088], [4.306, 10.524, 22.378], [6.056, 9.112, 21.896], [7.558, 4.54, 16.746], [0.809, 6.708, 23.902], [4.306, 3.902, 23.849], [9.556, 6.386, 22.092], [0.806, 9.148, 23.85], [6.054, 3.862, 21.892], [7.802, 3.9, 23.848], [7.805, 9.151, 23.853], [4.307, 1.461, 23.902], [0.816, 7.809, 20.162], [2.094, 4.952, 18.064], [7.078, 6.116, 11.581], [4.306, 5.273, 22.377], [0.806, 10.523, 22.38], [4.314, 10.26, 20.205], [2.049, 9.512, 14.181], [0.807, 3.9, 23.847], [7.805, 1.461, 23.907], [2.556, 3.863, 21.892], [7.747, 5.092, 20.263], [11.014, 2.724, 19.358], [4.307, 6.711, 23.905], [4.511, 7.814, 19.431], [9.555, 9.113, 21.896], [6.058, 1.137, 22.088], [1.063, 1.063, 18.394], [7.946, 2.486, 20.345], [6.055, 6.387, 22.089], [9.415, 7.503, 11.539], [7.806, 10.523, 22.382], [11.198, 5.1, 20.249], [2.558, 7.858, 23.476], [6.128, 3.908, 19.816], [6.207, 4.709, 15.168], [7.724, 1.227, 18.843], [9.555, 1.136, 22.093], [1.285, 1.352, 16.419], [6.057, 2.608, 23.476], [6.252, 10.208, 18.262], [9.556, 2.609, 23.477], [6.055, 7.858, 23.478], [7.804, 6.712, 23.902], [4.252, 4.67, 20.173], [2.808, 0.364, 15.536], [8.331, 3.294, 15.256], [0.807, 1.461, 23.903], [2.557, 2.61, 23.476], [9.392, 5.43, 18.147], [0.948, 10.317, 20.116], [4.436, 0.836, 18.339], [7.804, 5.274, 22.377], [2.67, 10.182, 18.036], [0.807, 5.274, 22.377], [4.475, 1.09, 16.395], [8.384, 3.015, 17.98], [9.575, 10.798, 18.408], [9.672, 9.154, 19.716], [2.559, 6.388, 22.086], [0.776, 6.486, 18.647], [4.302, 9.152, 23.848], [9.555, 3.862, 21.894], [2.664, 8.82, 19.653], [2.259, 7.626, 18.074], [4.217, 6.282, 17.058], [2.931, 2.133, 18.894], [3.233, 1.478, 13.984], [8.482, 5.611, 13.748], [7.495, 6.605, 16.667], [6.354, 7.275, 14.167], [0.413, 3.458, 14.674], [7.871, 10.256, 20.306], [8.746, 5.804, 12.054], [1.336, 5.424, 13.392], [9.259, 4.196, 11.573], [6.068, 0.954, 13.922], [8.456, 7.003, 18.023], [9.912, 7.982, 18.017], [7.457, 4.206, 14.046], [2.548, 1.667, 12.37], [6.03, 4.642, 17.98]]}, "run_times": ["melt and quench of 2 cells with the learned potential PET-MAD, 64 runs (162 atoms): 1,942 to 4,843 s each on 4 vCPUs (AMD EPYC, Intel Xeon).", "r²SCAN relaxation, 128 runs (162 atoms): 213 to 3,487 s each on 16 vCPUs (AMD EPYC, Intel Xeon).", "HSE06 single point, 4 runs (162 atoms): 489 to 642 s each on 16 vCPUs (AMD EPYC)."]}